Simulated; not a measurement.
{"property": "migration barrier of a dopant or an impurity", "host": "Nb", "host_structure": "bcc", "guest": "Cr", "defect": "Cr on a site of Nb, paired with a vacancy of Nb", "definition": "The highest point of the lowest path that was found on which the guest can travel without end in at least one direction, counted from the defect's lowest form (a form is a relaxed local minimum). As for diffusion in equilibrium, the path needn't pass through that form, though a guest that starts there has to get out of it first. Only paths on which the vacancy stays within 4.7 Å of the guest's site count, so the path has any way that the vacancy needs round the guest as well as their exchange. It leaves out the energy to form the vacancy.", "method": "Plane-wave PAW DFT in our DFT code, on the host's r²SCAN lattice, with the supercell fixed and all atoms free. Forms were relaxed from many starts and joined by climbing-image elastic bands, in r²SCAN at 420 eV, in 128 sites with 2×2×2 k-points. In all it took 9 relaxations and 9 bands in r²SCAN. r²SCAN's barrier is from single points on the deciding structures, at 520 eV with 4×4×4 k-points. The moments were free, from one start in which none was reversed. There is no zero-point, thermal, spin–orbit or added dispersion term.", "known_errors": "r²SCAN missed 10 measured activation energies of solutes in Cu and Al by 0.23 eV on average (at worst 0.56 too low). No other host was checked. The search can miss a lower form or path. A second one, with other random starts and twice the effort, moved 3 of 97 barriers by over 0.1 eV. VASP, on the same structures, came within 0.02 eV of 18 r²SCAN barriers of closed-shell defects in hosts with a gap, on average, and 0.11 at worst.", "migration_barrier_eV": {"r2SCAN": 0.88}, "r2SCAN_barrier_is_for_travel": "in all three dimensions", "highest_hop_in_which_the_guest_moves": {"top_over_the_lowest_form_eV": {"r2SCAN": 0.88}, "top_over_its_own_lower_end_in_r2SCAN_as_relaxed_eV": 0.72}, "diffusion_by_thermal_vacancies": {"about": "The activation energy is the formation energy, less the binding (positive if they attract), plus the migration barrier, all in r²SCAN.", "r2SCAN_vacancy_formation_eV": 2.82, "r2SCAN_binding_of_the_lowest_pair_eV": 0.2, "r2SCAN_activation_energy_eV": 3.5}, "directions": {"about": "These are r²SCAN's as relaxed, and those by extent count from form A. Directions and planes are in the conventional cell, and stand for their equivalents, which together may span more dimensions than one path does. All but the lowest had a lighter search, and so are upper bounds.", "r2SCAN_barriers_by_extent_of_travel_eV": {"in all three dimensions": 0.92}}, "path": {"about": "Structures and energies here are r²SCAN's as relaxed, before the final single points, and energies count from form A. A letter stands for all of a form's copies by symmetry, and a hop may be taken either way. Up to five of the lowest forms are listed, with those on the path. Other atoms than those named may lie well off their sites.", "forms": {"A": {"r2SCAN_energy_eV": 0.0, "is": "Cr on a site of Nb, with a site of Nb empty 3.3 Å from its own. Nearest to the guest are 8 Nb at 2.77 to 2.85 Å and 5 Nb at 3.15 to 3.24 Å."}, "B": {"r2SCAN_energy_eV": 0.2, "is": "Cr on a site of Nb, with a site of Nb empty 2.9 Å from its own. Nearest to the guest are 7 Nb at 2.81 to 2.87 Å and 6 Nb at 3.17 to 3.27 Å."}, "C": {"r2SCAN_energy_eV": 0.24, "is": "Cr on a site of Nb, with a site of Nb empty 4.7 Å from its own. Nearest to the guest are 8 Nb at 2.83 to 2.88 Å and 6 Nb at 3.25 to 3.30 Å."}}, "hops": [{"hop": 1, "between": ["B", "A"], "largest_moves": "Nb by 2.5 Å", "r2SCAN_energies_along_it_eV": [0.2, 0.24, 0.43, 0.57, 0.33, 0.05, 0.0]}, {"hop": 2, "between": ["B", "B"], "largest_moves": "Cr by 2.9 Å", "r2SCAN_energies_along_it_eV": [0.2, 0.23, 0.4, 0.78, 0.92, 0.77, 0.4, 0.23, 0.2], "is_the_highest": true}], "a_sequence_of_hops_that_repeats": [1, 2, 1], "at_the_highest_saddle": "Nearest to the guest are 6 Nb at 2.82 Å and at least 6 Nb at 3.45 Å."}, "r2SCAN_as_relaxed_by_sites_in_the_supercell_eV": {"128": 0.92}, "structures": {"about": "The cells are the host's r²SCAN ones. The atoms are those within 4.5 Å of the guest, in Å from it, as r²SCAN relaxed them. The saddle needn't lie beside the lowest form.", "space_group": "Im-3m (229)", "conventional_cell_ang": [[3.303, 0.0, 0.0], [0.0, 3.303, 0.0], [0.0, 0.0, 3.303]], "supercell_ang": [[0.0, 13.213, 0.0], [13.213, 0.0, 0.0], [0.0, 0.0, -13.213]], "lowest_form": ["Cr 0.00 0.00 0.00", "Nb -1.50 1.65 1.65", "Nb -1.50 -1.65 -1.65", "Nb -1.50 1.65 -1.65", "Nb -1.50 -1.65 1.65", "Nb 1.84 1.53 -1.53", "Nb 1.84 -1.53 1.53", "Nb 1.84 1.53 1.53", "Nb 1.84 -1.53 -1.53", "Nb -3.15 0.00 0.00", "Nb 0.14 3.24 0.00", "Nb 0.14 0.00 3.24", "Nb 0.14 -3.24 0.00", "Nb 0.14 0.00 -3.24"], "highest_saddle": ["Cr 0.00 0.00 0.00", "Nb -0.83 -0.83 -2.57", "Nb -2.57 0.83 -0.83", "Nb 0.83 0.83 2.57", "Nb -0.83 2.57 0.83", "Nb 0.83 -2.57 -0.83", "Nb 2.57 -0.83 0.83", "Nb -2.36 -2.36 -0.87", "Nb -0.87 2.36 -2.36", "Nb -2.36 0.87 2.36", "Nb 2.36 2.36 0.87", "Nb 2.36 -0.87 -2.36", "Nb 0.87 -2.36 2.36", "Nb -2.29 -2.29 2.29", "Nb 2.29 2.29 -2.29", "Nb -4.13 -0.75 0.75", "Nb 0.75 4.13 -0.75", "Nb 0.75 0.75 -4.13", "Nb -0.75 -4.13 0.75", "Nb -0.75 -0.75 4.13", "Nb 4.13 0.75 -0.75"]}, "warnings_in_any_run_including_those_set_aside": {"cutoff_below_recommended": "The cutoff of 420 eV is below the recommended 500 eV."}, "run_times": ["a stretch of the search, which is many r²SCAN relaxations and elastic bands, in our DFT code, 4 runs (127 atoms): 2,885 to 8,083 s each on 32 vCPUs (Intel Xeon).", "r²SCAN single point, at the higher cutoff and on the finer mesh, in our DFT code, 8 runs (127 atoms): 642 to 1,124 s each on 32 vCPUs (AMD EPYC, Intel Xeon).", "r²SCAN relaxation and single point of a cell without the pair, in our DFT code, 2 runs (127 to 128 atoms): 572 to 763 s each on 16 vCPUs (AMD EPYC).", "r²SCAN relaxation and single point of a cell without the pair, in our DFT code, 2 runs (128 atoms): 1,015 to 1,542 s each on 32 vCPUs (AMD EPYC, Intel Xeon)."]}